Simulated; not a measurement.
{"formula": "TiPt5Al", "space_group": "P4/mmm", "property": "plasma frequency and Fermi velocity", "method": {"name": "r²SCAN", "program": "The DFT code and BoltzTraP2 26.3.1", "known_error": "In our tests on 28 metals, its plasma frequencies missed the measured ones by 13% in the median and were mostly too high, most of all in the magnets Fe and FeSn, at 1.7 and 2.6 times the measured."}, "notes": ["BoltzTraP2 interpolated the bands from 450 irreducible k-points. The sums over the Fermi surface are at 300 K, without spin–orbit coupling. The plasma frequency is Drude's, unscreened. All electrons are taken to have one mean free path λ, which isn't calculated. Correlations that make electrons heavier are left out."], "values": {"plasma_frequency_eV": 4.02, "rms_fermi_velocity_1e5_m_per_s": 5.31, "resistivity_times_mean_free_path_1e-16_ohm_m2": 18.6, "lowest_plasma_frequency_eV": 2.65, "highest_plasma_frequency_eV": 4.56, "resistivity_times_mean_free_path_along_best_axis_1e-16_ohm_m2": 14.9, "resistivity_times_mean_free_path_along_worst_axis_1e-16_ohm_m2": 35.9}, "structure": {"cell": {"a": 3.938, "c": 7.023}, "sites": [["Ti", "1a", 0, 0, 0], ["Pt", "1c", 0.5, 0.5, 0], ["Pt", "4i", 0, 0.5, 0.2767], ["Al", "1d", 0.5, 0.5, 0.5]], "relaxed_in": "r²SCAN", "starting_structure": "a calculated one from the Alexandria database"}, "ground_state": {"method": "r²SCAN", "program": "dft", "energy_above_hull_meV_per_atom": 20, "magnetic_order": "none"}, "notes_on_the_results": {"notes": ["The plasma frequency is 4.56 eV in the ab plane and 2.65 along c, with a root mean square of 4.02. On their own k-mesh, these sums have 0.34 states per eV and atom at the Fermi level.", "The resistivity times λ is 14.9 × 10⁻¹⁶ Ω m² in the ab plane and 35.9 along c, with a harmonic mean of 18.6."]}, "run_times": {"this_property": ["r²SCAN single point with band energies, 2 runs (7 atoms, 392 k-points): 13 s (bands at 75 k-points) and 14 s (bands at 192 k-points) on 4 vCPUs (AMD EPYC).", "r²SCAN single point with band energies, 3 runs (7 atoms, 392 k-points): from 8 s (bands at 450 k-points) to 12 s (bands at 320 k-points) on 16 vCPUs (AMD EPYC), summing to 30 s.", "BoltzTraP2, band interpolation and Boltzmann transport, 3 runs (7 atoms, 6 bands): from 7 s (75 irreducible k-points) to 10 s (450 irreducible k-points) on 4 vCPUs (Intel Xeon), summing to 25 s.", "Together these used 11 vCPU-minutes."]}}